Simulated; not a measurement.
{"formula": "Co2NiIr2", "space_group": "P-1", "property": "electric field gradients and quadrupole couplings", "method": {"name": "r²SCAN", "program": "our DFT code", "known_error": "These runs use our DFT code's usual PAW data, as the ground state did."}, "notes": ["The gradients are for atoms at rest. Vzz is the tensor's principal value of largest size. A coupling is the size of eQVzz/h, for the isotope's tabulated quadrupole moment Q (Stone, IAEA, INDC(NDS)-0833, 2021). A site's number counts its element's sites in the structure's order.", "Spin–orbit coupling is left out, which can move the gradients at and beside Ir. In our tests it moved some heavy elements' by next to nothing, and Bi's in Bi₂Se₃ by over half.", "The gradients are those of the magnetic state, whose order, uneven filling of the orbitals or slight distortion can give a site a gradient or an asymmetry that the structure's symmetry forbids. Where it makes a site's atoms differ, the largest is given. An NQR line leaves out the hyperfine field of that order, which would split it.", "The remaining notes are on the crystal's structure and ground state.", "r²SCAN puts the magnetic metals Cr, Fe and Co too low in energy beside many of their compounds, so one that has been made can seem unstable, most of all where that element is among its competing phases.", "r²SCAN can give a metal moments that are too large, or that the real one lacks, and can choose the wrong order."], "caution": "Some of these results are doubtful; see the notes after them.", "values": {"sites": {"Co1": {"Vzz_1e21_V_per_m2": 2.39, "asymmetry": 0.29, "isotope": "59Co", "quadrupole_coupling_size_MHz": 24.2, "highest_NQR_line_MHz": 5.15}, "Co2": {"Vzz_1e21_V_per_m2": 2.31, "asymmetry": 0.49, "isotope": "59Co", "quadrupole_coupling_size_MHz": 23.4, "highest_NQR_line_MHz": 4.89}, "Ni": {"Vzz_1e21_V_per_m2": -0.79, "asymmetry": 0.12, "isotope": "61Ni", "quadrupole_coupling_size_MHz": 3.09, "highest_NQR_line_MHz": 1.55}, "Ir1": {"Vzz_1e21_V_per_m2": -5.61, "asymmetry": 0.76, "Vzz_axis": "at 36° to its shortest bond (to Co)", "isotope": "191Ir", "quadrupole_coupling_size_MHz": 111, "highest_NQR_line_MHz": 60.5}, "Ir2": {"Vzz_1e21_V_per_m2": -3.75, "asymmetry": 0.45, "Vzz_axis": "along b", "isotope": "191Ir", "quadrupole_coupling_size_MHz": 73.9, "highest_NQR_line_MHz": 38.2}}}, "structure": {"cell": {"a": 4.537, "b": 4.941, "c": 6.109, "alpha": 104.28, "beta": 111.12, "gamma": 90.16}, "sites": [["Co", "2i", 0.0179, 0.4538, 0.2034], ["Co", "2i", 0.3839, 0.3629, 0.6032], ["Ni", "2i", 0.4151, 0.2658, 0.0027], ["Ir", "2i", 0.1918, 0.9445, 0.1959], ["Ir", "2i", 0.2202, 0.8535, 0.6078]], "relaxed_in": "r²SCAN", "starting_structure": "a calculated one from the Alexandria database"}, "ground_state": {"method": "r²SCAN", "program": "our DFT code", "energy_above_hull_meV_per_atom": 42, "magnetic_order": "ferromagnetic"}, "notes_on_the_results": {"notes": ["By Löwdin's projections in our DFT code, Ir1's d orbitals hold 7.99 electrons, and dxy + dx²−y² − (dxz + dyz)/2 − dz² is −0.09, with z along the axis of Vzz; Ir2's d orbitals hold 8.00 electrons, and dxy + dx²−y² − (dxz + dyz)/2 − dz² is −0.10, with z along the axis of Vzz. These counts move charge from anions to cations, so they compare only between sites with like neighbours, and to about 0.03 electron. A positive imbalance makes Vzz more positive, but uneven p orbitals, which aren't counted, often outweigh it.", "The gradient at Ir1 and Ir2 is less sure than the known error says.", "The gradient at Ni is less sure than the known error says. In our repeats of gradients over 0.3 × 10²¹ V/m² that passed our other checks, our DFT code's and VASP's sizes differed by over a quarter at 17 of 48 sites of Ni, against 4% of the sites of most other elements.", "At Co1, Co2 and Ni, a coarser mesh of k-points may change the gradient by up to a quarter, or by 0.04 × 10²¹ V/m² where it is small."]}, "run_times": {"this_property": ["Our DFT code, r²SCAN single point with electric field gradients (10 atoms, 3,276 k-points, spin-polarised): 6.4 min on 60 vCPUs (Intel Xeon).", "Our DFT code, r²SCAN single point with electric field gradients on a coarser k-mesh as a check (10 atoms, 1,694 k-points, spin-polarised): 4.5 min on 16 vCPUs (Intel Xeon).", "Our DFT code, r²SCAN single point (10 atoms, 768 k-points, spin-polarised): 3.0 min on 16 vCPUs (AMD EPYC).", "Together these used 8.4 vCPU-hours."]}}